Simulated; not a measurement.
{"formula": "Na3Mn2PuO6", "space_group": "C2/m", "property": "relaxed structure and formation energy", "method": {"name": "r²SCAN+U (U = 1.7 eV on Mn and 1 eV on Pu)", "program": "dft", "known_error": "On 18 oxides and halides of Np and Pu in our tests, each left out of the fit of its elements' energies, it missed measured formation enthalpies by 0.04 eV per atom on average, but, partly against estimated enthalpies, it put some halides 0.05 to 0.27 too low."}, "notes": ["A learned potential took the relaxation's first steps, and DFT finished it. No distortion of lower symmetry was looked for, except any that an order of spins or orbitals brings, so the crystal may be unstable against one.", "The values with spin–orbit coupling rest on a further run, with no atom moved and the spins started along c. All the others leave it out.", "The hull is built from a list of measured and predicted phases of these elements, in the same method. Most of those were relaxed by a learned potential and then loosely by DFT, which in a few left the potential's cell as it was.", "The energies of the metals with a U, and of O₂, F₂ and Cl₂, each have a shift that is fitted to measured formation enthalpies.", "The density takes Pu's mass number as 244.", "A label such as Na1 counts that element's sites, in the structure's order.", "The formation energy is relative to bcc Na, Mn's fitted energy, Pu's fitted energy and O₂'s fitted energy.", "Our list of phases has no other structure of this formula, so none was compared.", "The moments on plutonium are the spins alone, without the orbital moment, which opposes the spin and is usually as large or larger. The real moments on plutonium, and their order, may be quite different, or they may vanish.", "Plutonium has no stable isotope, so this crystal is radioactive.", "Its gap is called direct or indirect in the zone of the magnetic cell, which is twice as large as the crystal's primitive cell and folds its bands.", "The formation energy isn't corrected for spin–orbit coupling.", "In our tests on oxides, the gap in r²SCAN with a U missed measured ones by 0.5 eV on average, and was about as often too wide as too narrow.", "r²SCAN+U can choose the wrong magnetic order, or give one to a crystal that really has none."], "caution": "Some of these results are doubtful; see the notes after them.", "values": {"formation_energy_eV_per_atom": -2.277, "energy_above_hull_meV_per_atom": 52, "band_gap_eV": 0.97, "gap_is_direct": false, "least_direct_gap_eV": 0.99, "density_g_per_cm3": 5.83, "volume_Å3_per_atom": 12.33, "magnetic_order": "antiferromagnetic", "kind_of_order_is_decided_in_this_method": false, "net_moment_μB_per_formula_unit": 0.0, "band_gap_with_spin_orbit_eV": 1.1, "dimensions_of_bonding": 3, "is_polar": false, "nearest_neighbours_Å": {"Pu–O": 2.15, "Mn–O": 2.23, "Na–O": 2.4}, "neighbours": {"Na1": "6 O (4 at 2.41 and 2 at 2.47 Å) [NaO₆ octahedron, angles 81 to 99°]", "Na2": "6 O (2 at 2.40, 2 at 2.42 and 2 at 2.46 Å) [NaO₆ octahedron, angles 80 to 98°]", "Mn": "6 O at 2.23 Å [MnO₆ octahedron, angles 83 to 95°]", "Pu": "6 O (2 at 2.15 and 4 at 2.16 Å) [PuO₆ octahedron]", "O1": "1 Pu at 2.15 Å, 2 Mn at 2.23 Å and 3 Na (2 at 2.46 and 1 at 2.47 Å)", "O2": "1 Pu at 2.16 Å, 2 Mn at 2.23 Å and 3 Na (1 at 2.40, 1 at 2.41 and 1 at 2.42 Å)"}, "shortest_distances_of_other_pairs_Å": {"Na–Na": 3.15, "Mn–Pu": 3.23, "Mn–Mn": 3.23, "Na–Mn": 3.26, "Na–Pu": 3.31}, "lowest_mixture_of_other_formulas": [{"formula": "Na2PuO3", "space_group": "C2/c", "share_of_atoms": 0.5, "formation_energy_eV_per_atom": -2.634, "structure_is_by_analogy": true}, {"formula": "NaMnO2", "space_group": "Pmmn", "share_of_atoms": 0.333, "formation_energy_eV_per_atom": -2.05, "structure_is_from": "the Materials Project"}, {"formula": "MnO", "space_group": "Fm-3m", "share_of_atoms": 0.167, "formation_energy_eV_per_atom": -1.97, "structure_is_from": "the Materials Project"}], "energy_above_that_mixture_meV_per_atom": 52}, "structure": {"cell": {"a": 5.589, "b": 9.693, "c": 5.764, "beta": 108.66}, "sites": [["Na", "2a", 0, 0, 0], ["Na", "4g", 0, 0.3247, 0], ["Mn", "4h", 0, 0.1665, 0.5], ["Pu", "2d", 0, 0.5, 0.5], ["O", "4i", 0.2496, 0, 0.7155], ["O", "8j", 0.2335, 0.3384, 0.7161]], "relaxed_in": "r²SCAN+U (U = 1.7 eV on Mn and 1 eV on Pu)", "before_relaxation": {"source": "a calculated one from the Alexandria database", "space_group": "C2/m", "cell": {"a": 5.643, "b": 9.788, "c": 5.837, "beta": 108.64}, "sites": [["Na", "2a", 0, 0, 0], ["Na", "4g", 0, 0.3259, 0], ["Mn", "4h", 0, 0.1665, 0.5], ["Pu", "2d", 0, 0.5, 0.5], ["O", "4i", 0.2479, 0, 0.7123], ["O", "8j", 0.233, 0.3379, 0.7136]]}}, "notes_on_the_results": {"notes": ["Through its 6 O, each Na shares edges with 6 Na, 4 Mn and 2 Pu, and corners with 4 Mn and 2 Pu. Through its 6 O, Mn shares edges with 6 Na, 3 Mn and 3 Pu, and corners with 6 Na. Through its 6 O, Pu shares edges with 6 Na and 6 Mn, and corners with 6 Na.", "The magnetic order is undecided, since the lowest states are too close to rank with confidence.", "Occupations of the d and f shells' natural orbitals, out of 1 for each spin, with U = 1.7 eV on Mn and 1 eV on Pu: Mn, majority 0.99 × 5 and minority 0.10 × 2, 0.03 × 3; Pu, majority 0.99 × 3, 0.32, 0.30, 0.29, 0.01 and minority 0.22, 0.21 × 2, 0.08 × 3, 0.01. These 5f orbitals are found without spin–orbit coupling, which would mix them, so the real states are combinations of them.", "The electrons with a U may settle in several states, and this is the lowest that a search found in this cell."]}, "run_times": {"relaxation_and_ground_state": ["The learned potential PET-OMat, first guess at the structure, which DFT may not use (12 atoms): 13 s on 4 vCPUs (AMD EPYC).", "r²SCAN+U single point, 11 runs (spin-polarised): from 39 s (24 atoms, 24 k-points, light settings) to 4.1 min (12 atoms, 80 k-points) on 4 vCPUs (Intel Xeon), summing to 23 min.", "r²SCAN+U single point, 18 runs (spin-polarised): from 22 s (24 atoms, 50 k-points, light settings) to 8.2 min (24 atoms, 147 k-points) on 16 vCPUs, summing to 24 min.", "r²SCAN+U search for the lowest filling of the orbitals, 2 runs (spin-polarised, light settings): 1.8 min (24 atoms, 12 k-points) and 8.8 min (12 atoms, 3×3×3 k-mesh) on 4 vCPUs (Intel Xeon).", "r²SCAN+U relaxation, 3 runs (spin-polarised, 7 steps): from 2.5 min (12 atoms, 135 k-points) to 5.2 min (24 atoms, 75 k-points) on 16 vCPUs (Intel Xeon), summing to 11 min.", "r²SCAN+U single point with band energies, 3 runs (24 atoms, spin-polarised): from 34 s (45 k-points, bands at 11 k-points) to 2.1 min (147 k-points, bands at 153 k-points) on 16 vCPUs (Intel Xeon), summing to 3.9 min.", "r²SCAN+U+SOC single point with band energies, 2 runs (24 atoms, 45 k-points): 4.2 min (bands at 11 k-points) and 26 min (with a search for the band edges over many further k-points) on 16 vCPUs (Intel Xeon).", "Together these used 21 vCPU-hours."]}}